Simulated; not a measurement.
{"formula": "Cu2MnF8", "space_group": "Fmm2", "property": "magnetic ordering temperature, exchange couplings and magnons", "method": {"name": "r²SCAN+U (U = 3 eV on Cu and 1.7 eV on Mn) fit to collinear orders' energies, with a classical Monte Carlo", "program": "The DFT code and UppASD 6.0.2", "known_error": "On oxides and fluorides with a U it was mostly too low, and came within a quarter of the measured ordering temperature for 7 of 9 in our first test but only 1 of 11 in a second, where it gave 0.1 to 2 times the measured one, and it was far too high for a ferromagnetic iodide."}, "notes": ["These values belong to the calculated collinear order, which may well not be the real one, and another order would have others.", "The couplings are from the energies of collinear orders, with the relaxed crystal held. 22 runs were made, in cells of up to 44 atoms. The k-meshes have 18 to 36 points.", "The Curie–Weiss temperature is much rougher than an ordering temperature, and can have the wrong sign where couplings compete.", "With a U the couplings and magnons may still be too strong. Classical spins order too low, which can hide that in the temperature.", "An element's sites are numbered as they come in the structure.", "The remaining notes are on the crystal's structure and ground state.", "In our tests on five chlorides and bromides, the gap in r²SCAN with a U was up to 1.5 eV too narrow. We have tested no fluoride, whose gap may be several eV too narrow.", "r²SCAN+U can choose the wrong magnetic order, or give one to a crystal that really has none.", "Where Cu is beyond divalent, the gap and the moments can be false: r²SCAN with a U gave both to LaCuO₃, whose films are paramagnetic metals (Wang et al., arXiv:2504.07369, 2025).", "With a U, an order of the d orbitals can distort a crystal far more than it really does."], "caution": "The crystal's structure or ground state is in some doubt; see the notes after the results.", "values": {"neel_temperature_K": null}, "structure": {"cell": {"a": 6.288, "b": 6.61, "c": 11.518}, "sites": [["Cu", "4a", 0, 0, 0], ["Cu", "4a", 0, 0, 0.3558], ["Mn", "4a", 0, 0, 0.6399], ["F", "8c", 0, 0.2269, 0.8801], ["F", "8c", 0, 0.2283, 0.1302], ["F", "8d", 0.198, 0, 0.5134], ["F", "8d", 0.2152, 0, 0.7386]], "relaxed_in": "r²SCAN+U (U = 3 eV on Cu and 1.7 eV on Mn)", "starting_structure": "a calculated one from the Open Quantum Materials Database"}, "ground_state": {"method": "r²SCAN+U", "program": "dft", "energy_above_hull_meV_per_atom": 99, "magnetic_order": "antiferromagnetic", "kind_of_order_is_decided_in_this_method": false}, "notes_on_the_results": {"notes": ["Without a U, this fit gave KCuF₃ five times its measured temperature, so with spins on Cu none of the figures below is given as a value.", "They are fitted to E = −Σ J e·e over pairs of unit vectors, so a positive J favours parallel spins. There are 16 couplings, out to 6.3 Å, which take in those of longer bonds. Of the couplings, 7 are too small to tell from none, and taken as none. The fit misses the energies by 0.06 meV per spin, where those energies span 12 meV per spin. The spins are Cu1 1.0, Cu2 1.0 and Mn 3.0 μB, by the orders' net moments.", "The chief couplings in meV, each with the first atom's number of such neighbours and how their spins lie: Cu2–Mn −1.05 (1 at 3.27 Å, opposed), +4.23 (2 at 4.01 Å, parallel), −0.12 (2 at 4.14 Å, opposed), +0.11 (4 at 5.61 Å, parallel); Cu1–Mn −1.14 (2 at 3.53 Å, opposed), +0.04 (2 at 3.68 Å, parallel); Cu1–Cu2 −0.23 (2 at 3.56 Å, parallel), −3.07 (2 at 3.70 Å, opposed), −0.59 (1 at 4.10 Å, opposed).", "All of one atom's couplings add up to: Cu1 +8.62, Cu2 +16.5, Mn +12.5 meV. In such a sum each counts as positive where it favours this order. In the model, parallel spins lie 6.9 meV per spin above this order, with the structure held.", "In the model this order is stable against every small turn, so no spiral, canting or other order lies lower.", "In a classical Monte Carlo (UppASD) it orders at 33 K, against 51 K in mean field. The Curie–Weiss temperature is +6.4 K.", "Magnons, by UppASD's linear spin-wave theory without anisotropy: their band is 36 meV wide, and long waves travel at 2.0 km/s.", "With the same couplings, quantum spins that all had one S would have mean-field and Curie–Weiss temperatures (S + 1)/S times as large as these classical ones. But the model's moments differ in size, and if the real spins do too, no such factor holds.", "The remaining notes are on the crystal's structure and ground state.", "The crystal's relaxation began in space group I-4 with 11 atoms in the primitive cell, and didn't keep that symmetry.", "The magnetic order is undecided, since the states that were compared may fill their orbitals differently.", "Against the structure on which the magnetic orders were first compared, the lowest one's relaxation strains the crystal by up to 2.6% and shifts atoms by up to 0.50 Å."]}, "run_times": {"this_property": ["r²SCAN+U single point, 11 runs (22 atoms, 36 k-points, spin-polarised): 28 to 35 s each on 4 vCPUs (AMD EPYC), summing to 5.9 min.", "r²SCAN+U single point, 11 runs (44 atoms, spin-polarised): from 26 s to 40 s (both of those: 18 k-points) on 16 vCPUs (AMD EPYC), summing to 5.8 min.", "UppASD, classical Heisenberg Monte Carlo temperature scan with the model's ground state and spin waves (6 spins and 36 couplings per cell, supercells of some thousands of spins): 20 s on 16 vCPUs (AMD EPYC).", "Together these used 2.0 vCPU-hours."]}}